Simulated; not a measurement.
{"formula": "C15H16Cl2N2Pd", "space_group": "P-1", "property": "effective masses", "method": {"name": "r²SCAN+rVV10 without spin–orbit coupling or phonons, as the bare bands' conductivity masses, averaged over each edge's carriers at 300 K", "program": "The DFT code and BoltzTraP2 26.3.1"}, "notes": ["A carrier's mass is the harmonic mean over directions.", "The distance to the next band is the least at one k-point, among the states within 0.1 eV of the edge.", "A density-of-states mass gives the effective density of states at 300 K, and can lie under the conductivity mass where a band isn't parabolic.", "Values are capped at 50 mₑ. A heavier mass is only rough, and the interpolation's noise can make it far too light.", "Coordinates of k are in the reciprocal axes of the conventional cell.", "The remaining notes are on the crystal's structure and ground state.", "In a crystal of molecules, the gap in r²SCAN+rVV10 was typically 35 to 45% narrower than by G₀W₀ in our tests."], "caution": "Some of these results are doubtful; see the notes after them.", "values": {"electron_mass_mₑ": 11, "electron_masses_by_direction_mₑ": {"at 5° from b": 4.7, "at 26° from a": 31, "at 6° from [10−1]": "over 50"}, "electron_density_of_states_mass_mₑ": 8.2, "effective_density_of_conduction_states_at_300_K_per_cm3": 5.9e+20, "conduction_bottom_at": "zone-boundary point k = (0, 0.5, 0.5)", "distance_to_the_next_conduction_band_eV": 0.07, "hole_mass_mₑ": 18, "hole_masses_by_direction_mₑ": {"at 10° from the normal to the ac plane": 9.8, "at 11° from a": 24, "at 9° from c": "over 50"}, "hole_density_of_states_mass_mₑ": 13, "effective_density_of_valence_states_at_300_K_per_cm3": 1.1e+21, "valence_top_at": "zone-boundary point k = (0, 0, 0.5)", "distance_to_the_next_valence_band_eV": 0.01}, "structure": {"cell": {"a": 7.521, "b": 9.087, "c": 11.882, "alpha": 82.48, "beta": 77.53, "gamma": 70.17}, "sites": [["N", "2i", 0.1069, 0.1741, 0.0723], ["N", "2i", 0.3911, 0.6657, 0.6935], ["H", "2i", 0.0212, 0.3401, 0.9364], ["H", "2i", 0.0328, 0.7225, 0.3944], ["H", "2i", 0.0661, 0.8413, 0.1945], ["H", "2i", 0.0874, 0.0886, 0.0329], ["H", "2i", 0.162, 0.3862, 0.0205], ["H", "2i", 0.1421, 0.926, 0.6247], ["H", "2i", 0.1564, 0.5099, 0.5375], ["H", "2i", 0.1871, 0.0687, 0.4345], ["H", "2i", 0.2721, 0.2388, 0.9184], ["H", "2i", 0.2408, 0.014, 0.1966], ["H", "2i", 0.2716, 0.2844, 0.6713], ["H", "2i", 0.3018, 0.1899, 0.1689], ["H", "2i", 0.3581, 0.7237, 0.0499], ["H", "2i", 0.3995, 0.0423, 0.0675], ["H", "2i", 0.3868, 0.5145, 0.8977], ["H", "2i", 0.4852, 0.9681, 0.289], ["Pd", "2i", 0.1425, 0.7457, 0.8107], ["C", "2i", 0.1427, 0.2924, 0.981], ["C", "2i", 0.1591, 0.6728, 0.3299], ["C", "2i", 0.1787, 0.7385, 0.2197], ["C", "2i", 0.2691, 0.8805, 0.5596], ["C", "2i", 0.2728, 0.1004, 0.13], ["C", "2i", 0.2809, 0.4599, 0.4718], ["C", "2i", 0.2955, 0.9592, 0.454], ["C", "2i", 0.3014, 0.5344, 0.3623], ["C", "2i", 0.3444, 0.67, 0.1372], ["C", "2i", 0.3994, 0.2365, 0.6073], ["C", "2i", 0.4119, 0.74, 0.5876], ["C", "2i", 0.42, 0.3207, 0.4986], ["C", "2i", 0.4633, 0.9016, 0.3703], ["C", "2i", 0.4696, 0.4657, 0.2787], ["C", "2i", 0.4864, 0.5379, 0.1656], ["Cl", "2i", 0.0205, 0.577, 0.7488], ["Cl", "2i", 0.2511, 0.9262, 0.8723]], "relaxed_in": "r²SCAN+rVV10", "starting_structure": "a measured one from the Crystallography Open Database"}, "ground_state": {"method": "r²SCAN+rVV10", "program": "dft", "energy_above_hull_meV_per_atom": 181, "magnetic_order": "none"}, "notes_on_the_results": {"notes": ["Electrons, whose edge lies at the zone-boundary point k = (0, 0.5, 0.5): 4.65 mₑ at 5° from b, 31.1 at 26° from a and 63 at 6° from [10−1], with a harmonic mean of 11.4. Their density-of-states mass, with all bands and valleys, is 8.23 mₑ. At the edge's own wavevector, the next band lies 0.21 eV higher. Among the states within 0.1 eV of the edge, that vertical distance falls to about 0.07 eV.", "Holes, whose edge lies at the zone-boundary point k = (0, 0, 0.5): 9.82 mₑ at 10° from the normal to the ac plane, 23.6 at 11° from a and 53 at 9° from c, with a harmonic mean of 18.4. Their density-of-states mass, with all bands and valleys, is 12.8 mₑ. At the edge's own wavevector, the next band lies 0.11 eV lower. Among the states within 0.1 eV of the edge, that vertical distance falls to about 0.01 eV.", "HSE06 puts the valence top at zone-boundary point k = (0.5, 0, 0.5), so the holes' masses may differ from these."], "on_the_method": {"known_error": "We have no test on crystals of molecules or on bands as narrow as its electrons' and holes', whose masses depend strongly on the functional, and whose real carriers often hop as small polarons."}}, "run_times": {"this_property": ["r²SCAN+rVV10 single point with band energies, 5 runs (72 atoms, 12 k-points): from 14 s (bands at 1 k-point) to 2.3 min (bands at 320 k-points) on 16 vCPUs (Intel Xeon), summing to 7.0 min.", "BoltzTraP2, band interpolation and Boltzmann transport (72 atoms, 9 bands, 280 irreducible k-points): 4 s on 4 vCPUs (AMD EPYC).", "Together these used 1.9 vCPU-hours."]}}